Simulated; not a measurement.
{"formula": "CoNiCuGe", "space_group": "F-43m", "property": "relaxed structure and formation energy", "method": {"name": "r²SCAN", "program": "dft", "known_error": "On magnetic metals in our tests, it missed measured formation enthalpies by 0.08 eV per atom and volumes by 2% on average. Its competing phases and elements may have used any of our builds. Put on one zero, their energies agreed within 0.13 meV per atom in nine of ten, but about one magnetic run in fifty ended in another state."}, "notes": ["A learned potential took the relaxation's first steps, and DFT finished it. No distortion of lower symmetry was looked for, except any that an order of spins or orbitals brings, so the crystal may be unstable against one.", "The hull is built from a list of measured and predicted phases of these elements, in the same method. Most of those were relaxed by a learned potential and then loosely by DFT, which in a few left the potential's cell as it was.", "In our tests the cohesive energies of 22 transition metals missed by 0.4 eV per atom on average, and a compound carries its elements' errors in proportion.", "The states at the Fermi level are averaged over about 0.1 eV.", "Our list of phases has no other structure of this formula, so none was compared.", "r²SCAN puts the magnetic metals Cr, Fe and Co too low in energy beside many of their compounds, so one that has been made can seem unstable, most of all where that element is among its competing phases. In our tests, the formation energies of CoSb, Co₂P, Zr₂Co, HfCo₂, FeGe, FeSi and Cr₃Si lay about 0.1 to 0.2 eV per atom above measured ones, but those of Pt's alloys with Cr or Fe (CrPt₃, FePt, FePt₃ and Fe₃Pt) lay about as far below.", "r²SCAN can give a metal moments that are too large, or that the real one lacks, and can choose the wrong order."], "values": {"formation_energy_eV_per_atom": -0.081, "energy_above_hull_meV_per_atom": 50, "cohesive_energy_eV_per_atom": 4.37, "band_gap_eV": 0.0, "states_at_fermi_level_per_eV_per_atom": 0.32, "unenhanced_sommerfeld_coefficient_mJ_per_K2_per_mol_of_atoms": 0.74, "density_g_per_cm3": 9.2, "volume_Å3_per_atom": 11.45, "magnetic_order": "antiferromagnetic", "kind_of_order_is_decided_in_this_method": true, "net_moment_μB_per_formula_unit": 0.0, "dimensions_of_bonding": 3, "is_polar": false, "nearest_neighbours_Å": {"Co–Cu": 2.46, "Co–Ge": 2.46, "Ni–Cu": 2.46}, "neighbours": {"Co": "4 Cu at 2.46 Å, 4 Ge at 2.46 Å and 6 Ni at 2.84 Å", "Ni": "4 Cu at 2.46 Å, 4 Ge at 2.46 Å and 6 Co at 2.84 Å", "Cu": "4 Ni at 2.46 Å, 4 Co at 2.46 Å and 6 Ge at 2.84 Å", "Ge": "4 Co at 2.46 Å, 4 Ni at 2.46 Å and 6 Cu at 2.84 Å"}, "lowest_mixture_of_other_formulas": [{"formula": "NiGe", "space_group": "Pnma", "share_of_atoms": 0.5, "formation_energy_eV_per_atom": -0.263, "structure_is_from": "the Materials Project"}, {"formula": "Co", "share_of_atoms": 0.25}, {"formula": "Cu", "share_of_atoms": 0.25}], "energy_above_that_mixture_meV_per_atom": 50}, "structure": {"cell": {"a": 5.679}, "sites": [["Co", "4a", 0, 0, 0], ["Ni", "4b", 0.5, 0.5, 0.5], ["Cu", "4c", 0.25, 0.25, 0.25], ["Ge", "4d", 0.75, 0.75, 0.75]], "relaxed_in": "r²SCAN", "before_relaxation": {"source": "a calculated one from the Open Quantum Materials Database", "space_group": "F-43m", "cell": {"a": 5.702}, "sites": [["Co", "4a", 0, 0, 0], ["Ni", "4b", 0.5, 0.5, 0.5], ["Cu", "4c", 0.25, 0.25, 0.25], ["Ge", "4d", 0.75, 0.75, 0.75]]}}, "notes_on_the_results": {"notes": ["The formation energy is relative to ferromagnetic fcc Co (lower in r²SCAN than its usual form), ferromagnetic fcc Ni, fcc Cu and diamond Ge."]}, "run_times": {"relaxation_and_ground_state": ["The learned potential PET-OMat, first guess at the structure, which DFT may not use (4 atoms): 6 s on 4 vCPUs (Intel Xeon).", "r²SCAN single point, 7 runs: from 5 s (4 atoms, 1,024 k-points, light settings) to 48 s (8 atoms, 864 k-points, spin-polarised) on 4 vCPUs (AMD EPYC), summing to 2.4 min.", "r²SCAN relaxation (4 atoms, 9×9×9 k-mesh, spin-polarised, 4 steps): 9 s on 4 vCPUs (AMD EPYC).", "r²SCAN relaxation (4 atoms, 17×17×17 k-mesh, spin-polarised, 4 steps): 10 s on 16 vCPUs (AMD EPYC).", "r²SCAN single point with band energies (8 atoms, 864 k-points, bands at 205 k-points, spin-polarised): 22 s on 16 vCPUs (AMD EPYC).", "Together these used 19 vCPU-minutes."]}}